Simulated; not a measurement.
{"formula": "Mg4Ta2O9", "space_group": "P-3c1", "property": "a calculation that gave no result", "of": "the optical frequencies, with the atoms that move in each", "method": {"name": "lattice dynamics at Γ, starting from the crystal as relaxed in vdW-DF-cx", "program": "VASP 6.6.1", "in_general": "The harmonic frequencies at the zone centre of the primitive cell are calculated in the ground state's own method and magnetic order, for a metal or an insulator. They leave out the longitudinal shift, anharmonicity and the rest of the zone, so they can't show that a crystal is stable. Against 15 or more crystals' measurements, r²SCAN's and HSE06's highest frequency was typically 2 or 3% off, more if soft. Our DFT code gives the force constants, or VASP the forces on displaced atoms, from which our own scripts take them. The scripts impose the crystal's symmetry and the acoustic sum rule, and find the modes."}, "notes": ["Its times may leave out other runs that it had begun."], "structure": {"cell": {"a": 5.177, "c": 14.049}, "sites": [["Mg", "4d", "1/3", "2/3", 0.0169], ["Mg", "4d", "1/3", "2/3", 0.309], ["Ta", "4c", 0, 0, 0.1428], ["O", "6f", 0.288, 0, 0.25], ["O", "12g", 0.0289, 0.3468, 0.9153]], "relaxed_in": "vdW-DF-cx", "starting_structure": "a measured one from the Crystallography Open Database"}, "notes_on_the_results": {"notes": ["VASP's energy converged, but its forces still moved by over 0.0005 eV/Å between restarts, which our script counted as an unconverged SCF. That test of ours is probably too strict here."]}, "run_times": {"this_calculation": ["VASP, vdW-DF-cx forces in one displaced cell for Γ phonons, 2 runs (30 atoms, 36 k-points): 9.9 to 15 min each on 16 vCPUs.", "VASP, vdW-DF-cx forces in one displaced cell for Γ phonons, with its SCF unconverged (30 atoms, 36 k-points): 15 min on 16 vCPUs (AMD EPYC).", "Together these used 11 vCPU-hours."]}}